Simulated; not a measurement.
{"formula": "MgIr2In2", "space_group": "Immm", "property": "Mössbauer parameters", "of": {"nucleus": "193Ir"}, "method": {"name": "r²SCAN", "program": "dft", "known_error": "These runs use's own PAW data, which differ from the ground state's."}, "notes": ["Spin–orbit coupling is left out, which can move the gradients at and beside Ir and In. In our tests it moved some heavy elements' by next to nothing, and Bi's in Bi₂Se₃ by over half."], "values": {"sites": {"Ir": {"isomer_shift_mm_per_s": -0.01, "quadrupole_splitting_mm_per_s": -4.29, "Vzz_1e21_V_per_m2": -27.6, "asymmetry": 0.22, "Vzz_axis": "along b (towards a neighbouring Ir)"}}}, "structure": {"cell": {"a": 4.196, "b": 5.787, "c": 7.469}, "sites": [["Mg", "2a", 0, 0, 0], ["Ir", "4h", 0, 0.224, 0.5], ["In", "4j", 0.5, 0, 0.2987]], "relaxed_in": "r²SCAN", "starting_structure": "a calculated one from the Alexandria database"}, "ground_state": {"method": "r²SCAN", "program": "dft", "energy_above_hull_meV_per_atom": 27, "magnetic_order": "none"}, "notes_on_the_results": {"notes": ["The parameters are for atoms at rest. Velocities are for the γ ray of 73 keV. The splitting has the sign of eQVzz, for the ground level's tabulated quadrupole moment Q of +751 mb (Stone, IAEA, INDC(NDS)-0833, 2021).", "By Löwdin's projections in the DFT code, Ir's d orbitals hold 8.33 electrons, and dxy + dx²−y² − (dxz + dyz)/2 − dz² is +0.18, with z along the axis of Vzz. These counts move charge from anions to cations, so they compare only between sites with like neighbours, and to about 0.03 electron. A positive imbalance makes Vzz more positive, but uneven p orbitals, which aren't counted, often outweigh it.", "The isomer shift is against Ir metal, from the density at the nucleus by a straight line that is fitted to the measured shifts of 7 sites. So few sites make the known error itself unsure, and five of them are complex ions, which we calculated in salts of our own choice."]}, "run_times": {"this_property": ["r²SCAN single point with electric field gradients (5 atoms, 4,800 k-points): 57 s on 4 vCPUs (Intel Xeon).", "r²SCAN single point with electric field gradients on a coarser k-mesh as a check (5 atoms, 2,025 k-points): 40 s on 4 vCPUs (Intel Xeon).", "r²SCAN single point (5 atoms, 1,152 k-points): 24 s on 4 vCPUs (AMD EPYC).", "Together these used 8.1 vCPU-minutes."]}}